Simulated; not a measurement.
{"material": "amorphous La₂Si₂O₇", "defect": "Ce in place of La", "method": "These results are calculated by density functional theory, in the hybrid HSE06 unless a key names another functional. The film is modelled by 6 periodic cells, with no surface, which were chosen from 8 for a low energy, a wide gap and few dangling bonds. First the learned potential PET-MAD-S 1.6 quenched them from the melt at about 70 K/ps, with springs to keep hot anions from pairing. r²SCAN then aged each by keeping whichever of over 100 local disturbances lowered it, and r²SCAN+rVV10 relaxed it to zero stress. Plain r²SCAN then relaxed its atoms once more. Each site is a random La atom of a cell. The film only relaxes about the defect, and isn't melted or annealed with it, so an impurity that was there during growth may be bonded otherwise. Our plane-wave PAW DFT code relaxed each charge at fixed volume and spin, first in r²SCAN (500 eV) from distorted starts and from the neighbouring charges' structures, and then in HSE06 (450 eV) from the best of those, at Γ. Spin–orbit coupling and zero-point motion are left out. Charged cells have Kumagai and Oba's correction, and vertical levels that of Gake et al., both in our own code, with the film's dielectric constants from perturbation theory in r²SCAN, at Γ in one to three of its cells.", "known_error": "In our tests, mostly on vacancies, H and main-group guests in oxides and nitrides, a site's thermodynamic level in HSE06 moved by 0.05 eV in VASP at the same structures (root mean square), by 0.2 in a cell four times as large, and by 0.2 with 60% more starts, which moved a mean of six sites by 0.1. Most hardly moved, and a few by 1 eV or more. Those starts moved HSE06's vertical levels by 0.4 eV, and formation energies in both HSE06 and r²SCAN by 0.2, apart from two sites in Si₃N₄. Where we compared them, HSE06's gaps of such cells lay from about 1.5 eV under measured ones (SiO₂ and AlN) to about 1 over (Nb₂O₅), so whether a level near an edge is in a real film's gap isn't settled.", "check_against_measurements": "In HSE06, eleven vertical levels in amorphous oxides were 0.9 eV from measured absorption, photoemission and detrapping energies (root mean square), which misses our bar of 0.6, though an absorption also has the attraction that these leave out. The error in a change was 1.2 eV, against 2.1 for predicting none. HSE06's thermodynamic levels in two silicate glasses failed against redox potentials in melts: under 80% of pairs were in order, and changes were worse than predicting none. A melt compensates each charge and these cells don't, and the errors follow the defect's charge, by about 1 eV for each unit.", "definitions": "A level is the Fermi level at which two relaxed charges are equal in energy, whatever barrier lies between them. A vertical level keeps the atoms of its first charge, and has no attraction between electron and hole. Each method's edges are its own highest filled and lowest empty levels of the same cell with nothing added. They can be tail states, and they and the film's own traps can lie on the miscoordinated atoms that a fast quench leaves. U is the level at which a charge gains an electron less that at which it loses one. It is given only at sites where every carrier is on or beside the defect, and the spin on the Ce changes in both steps with no bond between anions made or broken, so its mean needn't be the difference of the mean levels. A carrier counts as spread if under about half of it lies in a sphere of 15 atoms' volume. So small a cell can't hold a shallow, hydrogen-like state. A state with no unpaired electron is spin-restricted. Each method has its own state of each charge, which is the lowest that it found, except that one with a spread carrier has to be 0.7 eV lower to count, and one with a carrier trapped elsewhere 0.5 eV. Charges that weren't tried can be lower, as the film itself can trap further carriers. A bond is any contact within 0.45 Å of the covalent radii's sum that no third atom bridges at over 80°. Formation energies have the Fermi level at the method's own valence edge, and exchange atoms with fcc Ce and double hcp La. They leave out what the glass itself gained, where undoing the defect shows a gain. If the Ce held all the change, its formal valence would be the charge plus 3. An atom's spin or share is that in its Voronoi cell.", "charges_tried": ["+1", "0", "−1"], "site": "5 of 6", "place_angstrom": [0.31, 7.92, 4.21], "bonds_of_the_La_that_was_there_in_r2scan": "O at 2.26, O at 2.38, O at 2.43, O at 2.58, O at 2.59, O at 2.68, O at 2.93, O at 3.16 Å", "the_host_cells_atoms_by_number_of_bonds_in_r2scan": {"La": {"7": 4, "8": 13, "9": 3}, "O": {"2": 2, "3": 37, "4": 31}, "Si": {"4": 20}}, "structure_before_relaxing_made_from_the_r2scan_host": {"lattice_angstrom": [[11.786, 0.058, 0.11], [0.051, 11.281, -0.24], [0.107, -0.241, 11.636]], "positions_angstrom": {"La1": [4.78, 4.21, 3.66], "La2": [4.64, 8.33, 8.77], "La3": [4.33, 10.48, 3.99], "La4": [5.18, 3.74, 9.41], "La5": [7.48, 11.22, 8.01], "La6": [5.59, -0.11, 11.48], "La7": [0.71, 4.44, 2.29], "La8": [8.58, 6.7, 8.09], "La9": [9.68, 0.58, 11.57], "La10": [11.52, 8.8, 8.54], "La11": [2.45, 5.19, 6.98], "La12": [11.77, 4.0, 9.86], "La13": [10.41, 7.96, 0.88], "La14": [6.3, 6.34, 0.72], "La15": [2.99, 0.35, 8.51], "La16": [12.07, 11.17, 2.31], "La17": [8.87, 5.41, 3.88], "La18": [8.49, 3.2, 6.7], "La19": [7.99, 10.57, 2.6], "O20": [4.79, 10.36, 1.65], "O21": [6.49, 4.02, 1.76], "O22": [2.78, 7.4, 10.29], "O23": [6.23, 8.9, 3.96], "O24": [8.56, 5.87, 1.37], "O25": [8.06, 9.65, 6.59], "O26": [0.55, 6.13, 5.84], "O27": [2.44, 9.76, 0.33], "O28": [11.92, 0.78, 7.49], "O29": [6.97, 8.13, 9.32], "O30": [4.5, 5.45, 10.89], "O31": [4.48, 1.74, 5.13], "O32": [2.77, 1.44, 0.52], "O33": [9.53, 3.14, 4.54], "O34": [11.97, 8.89, 2.26], "O35": [10.41, 8.49, 6.34], "O36": [2.8, 3.29, 2.46], "O37": [3.59, 2.59, 7.53], "O38": [2.21, 9.66, 9.34], "O39": [0.2, 4.15, 7.41], "O40": [1.77, 1.69, 9.85], "O41": [11.02, 6.5, 8.27], "O42": [6.56, 6.21, 3.85], "O43": [0.2, 0.73, 0.2], "O44": [4.75, 5.94, 8.18], "O45": [3.5, 8.15, 1.96], "O46": [9.35, 1.18, 7.39], "O47": [9.44, 8.17, 9.94], "O48": [12.16, 8.43, 10.85], "O49": [7.64, 8.42, 0.37], "O50": [4.57, 5.13, 5.78], "O51": [6.71, 3.13, 4.75], "O52": [9.6, 1.11, 2.65], "O53": [2.24, 4.91, 9.64], "O54": [4.41, 5.82, 2.05], "O55": [9.76, 5.34, 6.28], "O56": [11.77, 2.39, 3.24], "O57": [9.77, 10.25, 0.97], "O58": [2.67, 7.62, 7.2], "O59": [8.24, 7.52, 5.2], "O60": [10.84, 5.45, 0.23], "O61": [4.05, 9.81, 6.74], "O62": [7.81, 10.37, 10.43], "O63": [10.66, 1.94, 9.59], "O64": [0.79, 3.28, 0.23], "O65": [5.9, 7.36, 6.23], "O66": [2.18, 6.11, 0.66], "O67": [10.77, 6.39, 3.15], "O68": [6.58, 1.52, 6.77], "O69": [6.47, 0.42, 4.32], "O70": [4.89, 1.89, 2.09], "O71": [7.13, 4.95, 10.31], "O72": [6.96, 5.07, 7.14], "O73": [2.68, 8.84, 4.7], "O74": [7.47, 2.58, 9.24], "O75": [2.68, 0.6, 3.01], "O76": [1.42, 9.88, 6.72], "O77": [2.5, 3.5, 5.28], "O78": [9.9, 3.74, 2.1], "O79": [10.26, 10.76, 8.91], "O80": [7.21, 1.38, 1.05], "O81": [5.1, -0.34, 9.29], "O82": [2.03, 6.26, 3.23], "O83": [5.51, 2.39, 11.3], "O84": [0.24, 10.82, 4.57], "O85": [9.04, 3.42, 11.34], "O86": [2.29, 0.83, 6.03], "O87": [9.29, 4.47, 8.9], "O88": [9.38, 9.58, 4.1], "O89": [4.91, 8.66, 11.22], "Si90": [6.12, 2.6, 1.15], "Si91": [6.63, 7.56, 4.73], "Si92": [2.94, 5.83, 10.77], "Si93": [0.93, 11.26, 5.9], "Si94": [3.02, 6.6, 2.03], "Si95": [10.56, 0.88, 8.4], "Si96": [10.17, 2.49, 3.23], "Si97": [5.58, 5.83, 6.78], "Si98": [6.15, 1.7, 5.23], "Si99": [3.16, 2.26, 5.98], "Si100": [2.76, 8.93, 6.3], "Si101": [3.22, 1.8, 2.07], "Si102": [3.91, 9.25, 0.87], "Si103": [1.92, 8.78, 10.65], "Si104": [1.44, 1.59, 11.42], "Si105": [9.08, 8.95, 5.56], "Si106": [8.24, 3.81, 9.94], "Si107": [8.0, 8.72, 10.49], "Si108": [11.24, 5.53, 6.93], "Si109": [9.53, 4.71, 0.82], "Ce110": [0.31, 7.92, 4.21]}}, "gap_in_hse06_ev": 5.53, "gap_in_r2scan_ev": 4.51, "levels": [{"charges": "+1/0", "above_valence_edge_in_hse06_ev": 2.89, "below_conduction_edge_in_hse06_ev": 2.64, "above_valence_edge_in_r2scan_ev": 2.7}, {"charges": "0/−1", "above_valence_edge_in_hse06_ev": 4.72, "below_conduction_edge_in_hse06_ev": 0.81, "above_valence_edge_in_r2scan_ev": 3.99, "notes_on_hse06": ["Here a carrier lies mainly on the film's atoms beyond the defect's first neighbours at charge −1, in a trap that the film has anyway or that the defect made."]}], "vertical_levels": [{"from_charge": "+1", "to_charge": "0", "above_valence_edge_in_hse06_ev": 4.39, "below_conduction_edge_in_hse06_ev": 1.14}, {"from_charge": "0", "to_charge": "+1", "above_valence_edge_in_hse06_ev": 1.42, "below_conduction_edge_in_hse06_ev": 4.11}], "states_in_hse06": [{"charge": "+1", "unpaired_electrons": 0, "lowest_of_the_charges_tried_at_fermi_levels": "below 2.89 eV", "formation_energy_in_r2scan_ev": -2.57, "correction_included_in_hse06_ev": 0.14, "bonds_of_the_added_Ce": "O at 2.05, O at 2.15, O at 2.25, O at 2.28, O at 2.33, O at 2.44 Å", "unpaired_electrons_tried_in_either_method": [0], "starts": {"HSE06": 1, "r²SCAN": 7}, "largest_force_ev_per_angstrom": 0.046, "relaxed_positions_of_atoms_that_moved_over_0.15_angstrom": {"La5": [7.56, 10.84, 7.92], "La8": [8.43, 6.62, 8.27], "La9": [9.67, 0.48, 11.7], "La10": [11.41, 8.83, 8.38], "La11": [2.41, 5.34, 6.95], "La16": [12.17, 11.23, 2.51], "La18": [8.36, 3.1, 6.75], "La19": [8.01, 10.63, 2.81], "O20": [4.65, 10.4, 1.62], "O21": [6.58, 3.96, 1.88], "O25": [8.81, 8.92, 7.18], "O26": [0.41, 6.01, 5.63], "O27": [2.25, 9.61, 0.42], "O28": [11.76, 1.08, 7.6], "O29": [6.89, 8.25, 9.28], "O30": [4.56, 5.59, 10.84], "O31": [4.41, 1.66, 5.26], "O34": [11.83, 8.87, 2.5], "O35": [10.86, 8.59, 5.67], "O37": [3.68, 2.71, 7.62], "O39": [0.2, 4.31, 7.46], "O40": [1.7, 1.55, 9.88], "O41": [10.84, 6.67, 8.01], "O42": [6.7, 6.23, 3.8], "O43": [0.2, 0.67, 0.36], "O44": [4.65, 6.15, 8.05], "O45": [3.68, 8.03, 1.82], "O46": [9.18, 1.14, 7.67], "O47": [9.32, 8.06, 10.11], "O48": [12.09, 8.46, 10.71], "O49": [7.37, 8.41, 0.36], "O50": [4.53, 5.45, 5.63], "O51": [6.61, 3.05, 4.96], "O54": [4.45, 5.67, 2.04], "O55": [9.63, 5.24, 6.25], "O57": [9.63, 10.08, 1.09], "O58": [2.19, 7.76, 7.14], "O59": [8.45, 7.73, 4.83], "O61": [3.87, 9.78, 6.68], "O63": [10.56, 1.93, 9.83], "O65": [6.28, 7.34, 6.23], "O67": [10.93, 6.31, 3.09], "O68": [6.61, 1.2, 6.77], "O69": [6.28, 0.42, 4.23], "O71": [7.25, 5.13, 10.26], "O72": [6.77, 4.95, 7.25], "O73": [2.36, 8.98, 4.68], "O74": [7.39, 2.76, 9.19], "O76": [1.28, 10.17, 6.8], "O77": [2.64, 3.63, 5.34], "O84": [0.09, 11.31, 4.67], "O86": [2.18, 1.07, 6.23], "O88": [8.89, 10.29, 4.86], "O89": [4.74, 8.91, 11.08], "Si91": [6.79, 7.6, 4.65], "Si93": [0.78, 11.57, 6.03], "Si94": [3.11, 6.51, 1.93], "Si95": [10.47, 0.92, 8.59], "Si98": [6.07, 1.58, 5.31], "Si99": [3.19, 2.37, 6.11], "Si100": [2.46, 9.08, 6.29], "Si105": [9.3, 8.96, 5.62], "Ce110": [0.44, 7.63, 4.02]}}, {"charge": "0", "unpaired_electrons": 1, "carriers": "on or beside the defect", "lowest_of_the_charges_tried_at_fermi_levels": "above 2.89 eV and below 4.72 eV", "formation_energy_in_r2scan_ev": 0.12, "bonds_of_the_added_Ce": "O at 2.23, O at 2.34, O at 2.37, O at 2.38, O at 2.43, O at 2.49 Å", "atoms_with_most_spin": [{"atom": "Ce110", "spin": 1.0}], "unpaired_electrons_tried_in_either_method": [1], "starts": {"HSE06": 2, "r²SCAN": 10}, "largest_force_ev_per_angstrom": 0.049, "relaxed_positions_of_atoms_that_moved_over_0.15_angstrom": {"La5": [7.54, 10.91, 7.95], "La8": [8.42, 6.61, 8.28], "La10": [11.38, 8.83, 8.37], "La16": [12.18, 11.21, 2.43], "La19": [8.05, 10.61, 2.81], "O25": [8.66, 8.96, 7.2], "O26": [0.44, 6.0, 5.72], "O27": [2.25, 9.65, 0.4], "O28": [11.77, 0.95, 7.55], "O30": [4.55, 5.58, 10.83], "O34": [11.79, 8.96, 2.35], "O35": [10.82, 8.62, 5.87], "O37": [3.69, 2.69, 7.6], "O41": [10.84, 6.63, 8.09], "O42": [6.72, 6.24, 3.79], "O44": [4.67, 6.1, 8.07], "O45": [3.58, 8.06, 1.86], "O46": [9.2, 1.16, 7.61], "O47": [9.32, 8.06, 10.1], "O48": [12.09, 8.48, 10.69], "O49": [7.38, 8.43, 0.39], "O50": [4.54, 5.4, 5.64], "O51": [6.62, 3.07, 4.92], "O57": [9.57, 10.12, 1.03], "O58": [2.36, 7.71, 7.15], "O59": [8.46, 7.74, 4.86], "O63": [10.59, 1.92, 9.77], "O65": [6.27, 7.31, 6.23], "O67": [10.91, 6.28, 3.04], "O68": [6.62, 1.23, 6.75], "O69": [6.33, 0.44, 4.2], "O71": [7.24, 5.08, 10.25], "O72": [6.78, 4.93, 7.25], "O73": [2.55, 8.98, 4.71], "O74": [7.39, 2.7, 9.2], "O76": [1.36, 10.09, 6.79], "O77": [2.62, 3.59, 5.33], "O84": [0.21, 11.17, 4.62], "O86": [2.22, 1.02, 6.23], "O88": [8.93, 10.29, 4.84], "O89": [4.74, 8.85, 11.11], "Si91": [6.8, 7.59, 4.66], "Si93": [0.84, 11.47, 6.0], "Si95": [10.48, 0.91, 8.54], "Si100": [2.6, 9.05, 6.31], "Si105": [9.27, 8.98, 5.68], "Ce110": [0.49, 7.73, 4.08]}}, {"charge": "−1", "unpaired_electrons": 2, "carriers": "some trapped elsewhere in the film", "lowest_of_the_charges_tried_at_fermi_levels": "above 4.72 eV", "formation_energy_in_r2scan_ev": 4.11, "correction_included_in_hse06_ev": 0.11, "bonds_of_the_added_Ce": "O at 2.25, O at 2.33, O at 2.36, O at 2.37, O at 2.42, O at 2.49 Å", "atoms_with_most_spin": [{"atom": "Ce110", "spin": 1.0}, {"atom": "La15", "spin": 0.27, "from_the_added_atom_angstrom": 6.5, "bonds": "O at 2.29, O at 2.42, O at 2.42, O at 2.55, O at 2.60, O at 2.61, O at 2.99 Å"}, {"atom": "La4", "spin": 0.21, "from_the_added_atom_angstrom": 8.2, "bonds": "O at 2.39, O at 2.40, O at 2.42, O at 2.61, O at 2.62, O at 2.80, O at 3.02, O at 3.15 Å"}, {"atom": "La6", "spin": 0.17, "from_the_added_atom_angstrom": 7.9, "bonds": "O at 2.32, O at 2.50, O at 2.50, O at 2.52, O at 2.54, O at 2.59, O at 2.95, O at 2.97 Å"}], "other_minima": [{"uncorrected_energy_over_this_in_hse06_ev": 0.11, "unpaired_electrons": 2}, {"uncorrected_energy_over_this_in_hse06_ev": 0.25, "unpaired_electrons": 2}], "unpaired_electrons_tried_in_either_method": [2], "starts": {"HSE06": 3, "r²SCAN": 12}, "largest_force_ev_per_angstrom": 0.041, "relaxed_positions_of_atoms_that_moved_over_0.15_angstrom": {"La5": [7.57, 10.84, 7.92], "La6": [5.54, 0.09, 11.32], "La8": [8.44, 6.59, 8.32], "La9": [9.64, 0.46, 11.69], "La10": [11.4, 8.82, 8.33], "La12": [11.86, 3.85, 9.86], "La15": [3.2, 0.48, 8.55], "La16": [12.18, 11.21, 2.47], "La19": [7.99, 10.62, 2.77], "O21": [6.69, 3.92, 2.07], "O25": [8.7, 8.89, 7.17], "O26": [0.46, 5.99, 5.72], "O27": [2.31, 9.61, 0.4], "O28": [11.76, 1.0, 7.58], "O30": [4.55, 5.57, 10.81], "O31": [4.4, 1.68, 5.26], "O34": [11.79, 8.95, 2.34], "O35": [10.82, 8.59, 5.81], "O37": [3.61, 2.8, 7.56], "O38": [2.39, 9.78, 9.39], "O40": [1.66, 1.56, 9.87], "O41": [10.86, 6.62, 8.08], "O44": [4.68, 6.12, 8.06], "O45": [3.81, 7.99, 1.7], "O46": [9.19, 1.16, 7.61], "O47": [9.33, 8.08, 10.13], "O48": [12.14, 8.51, 10.66], "O49": [7.36, 8.38, 0.39], "O50": [4.54, 5.4, 5.65], "O51": [6.6, 3.08, 4.99], "O54": [4.47, 5.61, 1.96], "O57": [9.55, 10.09, 1.03], "O58": [2.35, 7.76, 7.09], "O59": [8.44, 7.7, 4.83], "O63": [10.56, 1.89, 9.8], "O65": [6.22, 7.35, 6.2], "O67": [10.91, 6.22, 3.05], "O68": [6.58, 1.22, 6.79], "O69": [6.32, 0.46, 4.25], "O71": [7.26, 5.09, 10.26], "O72": [6.83, 4.99, 7.21], "O73": [2.5, 9.03, 4.65], "O76": [1.3, 10.11, 6.75], "O77": [2.59, 3.63, 5.27], "O81": [5.33, -0.53, 9.1], "O82": [2.19, 6.26, 3.1], "O83": [5.74, 2.61, 11.47], "O84": [0.14, 11.26, 4.64], "O86": [2.18, 1.07, 6.22], "O88": [8.88, 10.25, 4.83], "O89": [4.78, 9.0, 11.02], "Si90": [6.24, 2.59, 1.31], "Si91": [6.77, 7.6, 4.63], "Si93": [0.81, 11.52, 6.01], "Si94": [3.16, 6.5, 1.87], "Si95": [10.47, 0.9, 8.55], "Si98": [6.07, 1.61, 5.33], "Si100": [2.56, 9.11, 6.26], "Si105": [9.26, 8.94, 5.64], "Si107": [7.86, 8.71, 10.56], "Ce110": [0.49, 7.68, 4.06]}}]}